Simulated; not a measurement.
{"step": "a step that breaks C3–H283 and forms C3–Si214 and O273–H283, which the search gave in place of Si–H–C → Si–C + H on a nearby anion, in a cell of charge +1", "site": "a vacancy of O", "place": "0.4 Å into the amorphous SiO₂ from interface 2, the C face, (000-1), of 4H-SiC under SiO₂", "stack": "SiO₂ on the polar faces of 4H-SiC", "model": "The clean cell has 282 atoms and is 11.1 × 11.1 Å in the plane. It repeats 15 Å of 4H-SiC and 11 Å of amorphous SiO₂, with no vacuum. In the plane the 4H-SiC has r²SCAN's lattice constant (a = 3.078 Å). The film is one small, fully bonded network of about 2.2 g/cm³, which stands in for the glass. Interface 1 has 11 Si–O bonds to the film, with one C adatom on three Si. Interface 2 has eight C–Si and three C–O bonds to the film. The cell is one of 48 networks that were annealed by switching bonds under a model of springs, with eight H atoms on chosen sorts of site. The learned potential PET-MAD relaxed the lowest, and r²SCAN chose among eight for a low energy, a clean gap, a small field in the channel and a usual density. The cell was aged until 47 anneals and pushes with PET-MAD proposed nothing that r²SCAN put 0.01 eV lower. r²SCAN then relaxed its atoms and its period. A real interface has many local structures, and this is only one.", "method": "Plane-wave PAW DFT in our DFT code, with waves that fade out about a cutoff of 510 eV and end at 561, the one k-point (¼, ¼, ¼) and 0.01 eV of Gaussian smearing. A model of springs sketched routes for this step, with its possible partners and the sides from which they meet. PET-MAD and another learned potential followed those, and proposed 6 routes. The meta-GGA r²SCAN took a single point at each one's top, and relaxed the ends of each, with all atoms free in a fixed lattice. It ran a climbing-image nudged elastic band of five inner images on 2 of them, and the one with about the lowest top is given, with a preference for the named bonds and for low ends. The screened hybrid HSE06 then relaxed that route's ends and band again. The values in the double range-separated hybrid HISS are single points on HSE06's structures. A charge's periodic images are removed by this study's own solution of Komsa and Pasquarello's model for layered dielectrics. A band edge is the bulk's in the same functional, lined up by the potential in its layer. Every functional's start, top and end were solved with a search for lower electronic states. This is one step at one site of one model, and another mechanism can be lower. The energies have no vibrations, tunnelling or temperature.", "known_errors": "Against 10 measured activation energies of H₂'s reaction with dangling bonds and of the H's loss, with zero-point terms, HSE06 was 0.35 eV off on average (16% of their size). That missed our marks, but beat predicting no change between like cases. The others' mean misses were: HISS 0.36 eV (17%), r²SCAN 0.39 eV (18%). At the Si and Ge of a channel, its barriers counted from H₂ in the gas were on average 0.33 eV too low (21%), and its energies to free an H atom 0.48 eV too high (18%). Some of the measured barriers count from H₂ dissolved in the oxide, which could move that first error by 0.1 eV (6%) either way. Those are all in Si, SiGe, SiC or SiO₂, and no other material's, passivant's or step's energy was checked. In 162 cases drawn at random, a wider search from another seed found a top over 0.1 eV lower in r²SCAN for 11, by up to 1.05 eV (65% of its barrier). In 124 cases, VASP's r²SCAN barrier on the same structures differed by 0.01 eV on average (0.9%).", "notes": ["The path was begun for the named step, so a more direct one between these ends can be much lower.", "In HSE06 and r²SCAN the step between the relaxed ends differs from its name, as Si214–H283 is parted at both ends.", "In HSE06 and r²SCAN H283 starts on C3 alone, and not midway in a bond.", "In r²SCAN the path passes a well of at least 0.23 eV, so it is more than one step, and only one of its tops was climbed.", "In r²SCAN another route's end, with the products placed otherwise, lies 0.98 eV under this one's, so the barrier from there is that much higher."], "conventions": "The reaction energy is the end's less the start's. Each is this route's own local minimum, with the reactants or the products side by side, and their lowest form can lie well under it. Atoms keep their numbers in the clean stack, but for added ones and the site's own H, which follow those, and z runs across the layers. Each near atom is given in one periodic image, so a bond may cross the cell's edge. An IAO charge is an atom's charge in our DFT code's intrinsic atomic orbitals. This thin cell's gap is wider than the bulk's, so it can hold a carrier on atoms that it would leave in a thick layer.", "bonds_in_HSE06": {"broken": ["C3–H283"], "formed": ["C3–Si214", "O273–H283"]}, "barrier_eV": {"HSE06": 1.65, "HISS": 1.98, "r²SCAN": 1.67}, "reverse_barrier_eV": {"HSE06": 0.39, "HISS": 0.49, "r²SCAN": 0.29}, "reaction_energy_eV": {"HSE06": 1.27, "HISS": 1.48, "r²SCAN": 1.37}, "agreement_of_the_functionals": {"spread_of_the_barrier": "0.33 eV, or 20% of HSE06's barrier", "all_give_the_reaction_energy_one_sign": true}, "paths": {"HSE06": {"distance_along_it_angstrom": [0.0, 0.71, 1.47, 2.05, 2.77, 3.47, 3.69], "uncorrected_energy_eV": [0.0, 0.26, 0.52, 0.68, 1.68, 1.29, 1.28], "lengths_angstrom": {"C3–Si214": [3.39, 2.92, 2.06, 2.24, 2.14, 2.08, 2.06], "C3–H283": [1.1, 1.11, 1.11, 1.11, 1.55, 2.18, 2.25], "Si214–H283": [2.68, 2.42, 2.37, 2.3, 2.34, 2.53, 2.56], "O273–H283": [2.54, 2.54, 2.49, 2.1, 1.26, 0.99, 0.99]}}, "r²SCAN": {"distance_along_it_angstrom": [0.0, 0.7, 1.37, 1.94, 2.68, 3.33, 4.15], "uncorrected_energy_eV": [0.0, 0.25, 0.56, 0.33, 0.74, 1.69, 1.39], "lengths_angstrom": {"C3–Si214": [3.4, 2.94, 2.17, 2.83, 2.27, 2.17, 2.08], "C3–H283": [1.1, 1.11, 1.1, 1.11, 1.12, 1.57, 2.23], "Si214–H283": [2.69, 2.44, 2.35, 2.41, 2.3, 2.36, 2.56], "O273–H283": [2.52, 2.51, 2.45, 2.49, 2.0, 1.25, 0.99]}}}, "hydrogen's_vibrations_in_r²SCAN": {"moving_atoms_with_all_others_held": ["H283"], "harmonic_modes_per_cm": {"start": [852, 911, 2867], "top": ["1257i", 1084, 1388], "end": [555, 1323, 3127]}, "zero_point_energy_to_add_eV": {"barrier": {"H": -0.134, "D": -0.095}, "reverse_barrier": {"H": -0.157, "D": -0.111}, "reaction_energy": {"H": 0.023, "D": 0.016}}}, "rates": {"about": "Estimates as (kT/h) exp(−barrier/kT), with any zero-point term above, and with no entropy or tunnelling. They are for atoms that already lie as at that end, so the supply of a reactant isn't in them. A barrier under 0.15 eV has none, nor has a path with no top between its ends, or an end that is held or that lies over a dip. The isotope ratio is from the harmonic partition functions of the modes above. An error of 0.1 eV is a factor of 18 at 125 °C, and of 6 at 400 °C.", "forward at 125 °C": {"log10_per_second": {"HSE06": -6.3, "HISS": -10.4, "r²SCAN": -6.5}, "spread_in_decades": 4.1, "rate_over_that_with_D_for_every_moving_H": 3.4}, "forward at 400 °C": {"log10_per_second": {"HSE06": 1.8, "HISS": -0.7, "r²SCAN": 1.6}, "spread_in_decades": 2.5, "rate_over_that_with_D_for_every_moving_H": 2.2}, "reverse at 125 °C": {"log10_per_second": {"HSE06": 10.0, "HISS": 8.7}, "spread_in_decades": 1.3, "rate_over_that_with_D_for_every_moving_H": 4.2}, "reverse at 400 °C": {"log10_per_second": {"HSE06": 11.4, "HISS": 10.7}, "spread_in_decades": 0.7, "rate_over_that_with_D_for_every_moving_H": 2.4}}, "electrons_in_HSE06": {"gap of 4H-SiC, eV": 3.13, "start": {"iao_charges": {"H283": 0.17, "C3": -0.98, "Si214": 1.86, "O273": -0.92}, "localised orbitals over the valence edge of 4H-SiC": [{"eV": 3.04, "spin": "both", "filling": 0.0, "largest_shares": {"Si214": 0.33, "O242": 0.11, "O261": 0.09, "O271": 0.07}}]}, "top": {"iao_charges": {"H283": 0.32, "C3": -1.03, "Si214": 1.65, "O273": -0.8}}, "end": {"iao_charges": {"H283": 0.41, "C3": -1.06, "Si214": 1.61, "O273": -0.73}}}, "ends_in_HSE06": {"start": [{"atom": "H283", "bonds_angstrom": {"C3": 1.1}}, {"atom": "C3", "bonds_angstrom": {"H283": 1.1, "Si18": 1.877, "Si17": 1.878, "Si20": 1.888}, "bond_angles_degrees": [103.7, 109.2, 110.2, 110.6, 110.8, 112.0]}, {"atom": "Si214", "bonds_angstrom": {"O271": 1.551, "O261": 1.552, "O242": 1.577}, "bond_angles_degrees": [112.9, 120.1, 126.9]}, {"atom": "O273", "bonds_angstrom": {"Si208": 1.617, "Si209": 1.642}, "bond_angles_degrees": [147.6]}], "end": [{"atom": "H283", "bonds_angstrom": {"O273": 0.985}}, {"atom": "C3", "bonds_angstrom": {"Si18": 1.92, "Si17": 1.929, "Si20": 2.019, "Si214": 2.06}, "bond_angles_degrees": [93.6, 101.3, 102.0, 102.3, 106.5, 146.4]}, {"atom": "Si214", "bonds_angstrom": {"O261": 1.623, "O271": 1.627, "O242": 1.642, "C3": 2.06}, "bond_angles_degrees": [101.3, 102.6, 104.6, 105.0, 116.3, 124.2]}, {"atom": "O273", "bonds_angstrom": {"H283": 0.985, "Si209": 1.736, "Si208": 1.76}, "bond_angles_degrees": [104.7, 107.0, 148.1]}]}, "near_atoms_in_HSE06_angstrom": {"start": {"H283": [-0.43, -0.85, 0.44], "O273": [0.43, 0.98, -1.1], "C3": [-0.45, -0.88, 1.53], "Si20": [1.29, -0.37, 2.03], "Si214": [-2.69, -0.98, -1.02], "O261": [-1.78, -0.17, -1.98], "Si209": [1.74, 1.68, -0.4], "Si208": [-0.45, 0.76, -2.44], "H185": [-1.31, 2.04, 0.5], "C8": [1.68, 1.4, 1.45], "Si18": [-1.68, 0.36, 2.22], "O275": [1.82, -1.4, -1.64], "C4": [-1.3, 2.07, 1.6], "O271": [-3.2, -0.13, 0.18], "O231": [0.38, -0.2, -3.42], "Si17": [-0.86, -2.62, 2.12], "O237": [1.62, 3.21, -0.88], "O228": [3.23, 1.33, -0.91], "O242": [-3.16, -2.47, -1.19], "O243": [-0.95, 2.11, -3.1], "C14": [-3.4, -0.17, 1.62], "H187": [0.36, -3.86, 0.44], "C35": [1.29, -0.38, 3.95], "C2": [0.41, -3.84, 1.54], "C13": [-2.58, -3.16, 1.53], "C32": [-0.86, -2.6, 4.01], "Si201": [-3.05, -3.79, -0.14]}, "top, those over 0.1 Å from the start": {"H283": [0.0, 0.0, 0.0], "O273": [0.42, 0.8, -0.88], "C3": [-0.63, -0.83, 1.14], "Si20": [1.25, -0.38, 1.94], "Si214": [-2.07, -1.0, -0.44], "O261": [-1.66, -0.17, -1.75], "O231": [0.44, -0.14, -3.36], "O237": [1.52, 3.12, -0.94], "O242": [-2.7, -2.4, -0.97], "O243": [-0.92, 2.1, -3.0]}, "end, those over 0.1 Å from the start": {"H283": [0.27, 0.31, -0.41], "O273": [0.57, 0.99, -1.06], "C3": [-0.64, -0.9, 1.26], "Si20": [1.21, -0.39, 1.9], "Si214": [-1.93, -1.0, -0.34], "O261": [-1.51, -0.15, -1.66], "Si209": [1.92, 1.81, -0.35], "O228": [3.35, 1.41, -0.92], "O242": [-2.58, -2.39, -0.92], "C13": [-2.59, -3.2, 1.63], "Si201": [-2.91, -3.76, -0.09]}}, "other_routes_in_r²SCAN": ["Its top lies 0.00 eV over the given one's, and in it Si214–H283 doesn't change as named, C3–Si20 also forms and C3–Si214 doesn't change as named."], "run_times": ["r²SCAN relaxation in our DFT code (282 atoms): 48 s on 16 vCPUs (AMD EPYC).", "r²SCAN single point with a search for lower states in our DFT code, 4 runs (282 atoms): 100 to 236 s each on 16 vCPUs (AMD EPYC, Intel Xeon).", "sketches of the reaction's routes from a model of springs: 5 s on 2 vCPUs (AMD EPYC).", "searches for saddles and their ends with a learned potential, and not DFT (282 atoms): 27 s on one shared H100.", "r²SCAN single point in our DFT code, 6 runs (282 atoms): 47 to 72 s each on 16 vCPUs (Intel Xeon, Intel Xeon 6975P-C).", "r²SCAN relaxation of a reaction's end in our DFT code, 11 runs (282 atoms): 77 to 213 s each on 16 vCPUs (AMD EPYC, Intel Xeon, Intel Xeon 6975P-C).", "search of the reaction's routes with the learned potential PET-MAD (282 atoms): 1,131 s on 16 vCPUs (AMD EPYC).", "r²SCAN elastic band in our DFT code, 2 runs (282 atoms): 464 to 971 s each on 16 vCPUs (AMD EPYC, Intel Xeon).", "HSE06 relaxation in our DFT code (282 atoms): 221 s on 16 vCPUs (AMD EPYC).", "HSE06 single point with a search for lower states in our DFT code (282 atoms): 29 s on one H200.", "HSE06 relaxation of a reaction's end in our DFT code (282 atoms): 289 s on 16 vCPUs (AMD EPYC).", "HSE06 relaxation of a reaction's end in our DFT code (282 atoms): 13 s on one H100.", "HSE06 elastic band in our DFT code (282 atoms): 88 s on one H100.", "HSE06 single point with a search for lower states in our DFT code, 3 runs (282 atoms): 30 s each on one H100.", "HISS single point with a search for lower states in our DFT code, 3 runs (282 atoms): 44 to 47 s each on one H100.", "HISS single point with a search for lower states in our DFT code (282 atoms): 53 s on one H200.", "r²SCAN displacements of hydrogen in our DFT code, 3 runs (282 atoms): 137 to 242 s each on 16 vCPUs (Intel Xeon)."]}